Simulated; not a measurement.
{"formula": "Sr2Cr3O8", "space_group": "P-1", "property": "infrared spectrum", "method": {"name": "r²SCAN+U (U = 1 eV on Cr), from the harmonic vibrations at Γ and the Born charges, with those charges from Berry phases, and with the electronic permittivity in HSE06", "program": "dft", "known_error": "In our tests of r²SCAN on 200 measured infrared and Raman lines of 41 crystals, half of the frequencies were within 1.6% and nine in ten within 7%, soft ones worst, but no intensity was compared with a measurement; none of those tests was on a magnet."}, "notes": ["In our tests HSE06's electronic permittivity was 5% below the measured one in MnO, and 7 to 25% below PBEsol+U's in four oxides.", "By symmetry, the optical modes are 18Ag, seen in Raman spectra alone; and 18Au, seen in infrared spectra alone.", "Only a few kinds of bond are examined in naming a mode's motion, so it may also stretch others.", "The lines are at their harmonic, transverse frequencies. Stability away from Γ wasn't calculated. Intensities are areas, averaged over directions and for a mole of the formula as it's written. A relative one has the largest as 100, and is null where symmetry forbids the line. Only the main shares of the kinetic energy are given.", "The remaining notes are on the crystal's structure and ground state.", "r²SCAN+U can choose the wrong magnetic order, or give one to a crystal that really has none.", "With a U, an order of the d orbitals can distort a crystal far more than it really does."], "caution": "Some of these results are doubtful; see the notes after them.", "values": {"infrared_active_lines": 18, "strongest_line_cm-1": 372, "its_intensity_km_per_mol": 1612, "total_intensity_km_per_mol": 12119, "highest_polar_longitudinal_frequency_cm-1": 767, "lines": [{"frequency_cm-1": 124, "symmetry": "Au", "relative_intensity": 2, "raman_active": false, "kinetic_energy": "Sr 53%, Cr 35%"}, {"frequency_cm-1": 141, "symmetry": "Ag", "relative_intensity": null, "raman_active": true, "kinetic_energy": "Sr 87%"}, {"frequency_cm-1": 144, "symmetry": "Ag", "relative_intensity": null, "raman_active": true, "kinetic_energy": "Sr 89%"}, {"frequency_cm-1": 149, "symmetry": "Au", "relative_intensity": 7, "raman_active": false, "kinetic_energy": "Sr 53%, Cr 28%, O 19%"}, {"frequency_cm-1": 156, "symmetry": "Ag", "relative_intensity": null, "raman_active": true, "kinetic_energy": "Sr 97%"}, {"frequency_cm-1": 185, "symmetry": "Au", "relative_intensity": 29, "raman_active": false, "kinetic_energy": "Sr 46%, O 36%, Cr 17%"}, {"frequency_cm-1": 218, "symmetry": "Ag", "relative_intensity": null, "raman_active": true, "kinetic_energy": "O 60%, Cr 28%"}, {"frequency_cm-1": 225, "symmetry": "Au", "relative_intensity": 31, "raman_active": false, "kinetic_energy": "Cr 56%, O 28%, Sr 15%"}, {"frequency_cm-1": 233, "symmetry": "Au", "relative_intensity": 18, "raman_active": false, "kinetic_energy": "Cr 73%, O 25%"}, {"frequency_cm-1": 243, "symmetry": "Ag", "relative_intensity": null, "raman_active": true, "kinetic_energy": "O 60%, Cr 38%"}, {"frequency_cm-1": 275, "symmetry": "Ag", "relative_intensity": null, "raman_active": true, "kinetic_energy": "O 78%, Cr 20%"}, {"frequency_cm-1": 284, "symmetry": "Au", "relative_intensity": 92, "raman_active": false, "kinetic_energy": "O 77%, Cr 18%"}, {"frequency_cm-1": 295, "symmetry": "Ag", "relative_intensity": null, "raman_active": true, "kinetic_energy": "Cr 59%, O 36%"}, {"frequency_cm-1": 312, "symmetry": "Au", "relative_intensity": 24, "raman_active": false, "kinetic_energy": "O 77%, Cr 19%"}, {"frequency_cm-1": 354, "symmetry": "Au", "relative_intensity": 23, "raman_active": false, "kinetic_energy": "O 82%, Cr 15%"}, {"frequency_cm-1": 354, "symmetry": "Ag", "relative_intensity": null, "raman_active": true, "kinetic_energy": "O 67%, Cr 32%"}, {"frequency_cm-1": 372, "symmetry": "Au", "relative_intensity": 100, "raman_active": false, "kinetic_energy": "O 64%, Cr 35%", "motion": "stretches Cr–O"}, {"frequency_cm-1": 382, "symmetry": "Ag", "relative_intensity": null, "raman_active": true, "kinetic_energy": "O 68%, Cr 31%"}, {"frequency_cm-1": 393, "symmetry": "Au", "relative_intensity": 87, "raman_active": false, "kinetic_energy": "O 77%, Cr 22%", "motion": "stretches Cr–O"}, {"frequency_cm-1": 404, "symmetry": "Ag", "relative_intensity": null, "raman_active": true, "kinetic_energy": "O 97%"}, {"frequency_cm-1": 424, "symmetry": "Au", "relative_intensity": 10, "raman_active": false, "kinetic_energy": "O 53%, Cr 46%"}, {"frequency_cm-1": 427, "symmetry": "Ag", "relative_intensity": null, "raman_active": true, "kinetic_energy": "O 84%, Cr 16%"}, {"frequency_cm-1": 446, "symmetry": "Ag", "relative_intensity": null, "raman_active": true, "kinetic_energy": "O 86%", "motion": "stretches Cr–O"}, {"frequency_cm-1": 475, "symmetry": "Au", "relative_intensity": 51, "raman_active": false, "kinetic_energy": "O 65%, Cr 35%", "motion": "stretches Cr–O"}, {"frequency_cm-1": 484, "symmetry": "Au", "relative_intensity": 49, "raman_active": false, "kinetic_energy": "O 88%", "motion": "stretches Cr–O"}, {"frequency_cm-1": 487, "symmetry": "Ag", "relative_intensity": null, "raman_active": true, "kinetic_energy": "O 90%", "motion": "stretches Cr–O"}, {"frequency_cm-1": 496, "symmetry": "Au", "relative_intensity": 14, "raman_active": false, "kinetic_energy": "O 82%, Cr 17%", "motion": "stretches Cr–O"}, {"frequency_cm-1": 525, "symmetry": "Ag", "relative_intensity": null, "raman_active": true, "kinetic_energy": "O 88%", "motion": "stretches Cr–O"}, {"frequency_cm-1": 556, "symmetry": "Au", "relative_intensity": 62, "raman_active": false, "kinetic_energy": "O 89%", "motion": "stretches Cr–O"}, {"frequency_cm-1": 556, "symmetry": "Ag", "relative_intensity": null, "raman_active": true, "kinetic_energy": "O 97%", "motion": "stretches Cr–O"}, {"frequency_cm-1": 588, "symmetry": "Au", "relative_intensity": 51, "raman_active": false, "kinetic_energy": "O 82%, Cr 18%", "motion": "stretches Cr–O"}, {"frequency_cm-1": 602, "symmetry": "Ag", "relative_intensity": null, "raman_active": true, "kinetic_energy": "O 84%, Cr 16%", "motion": "stretches Cr–O"}, {"frequency_cm-1": 630, "symmetry": "Au", "relative_intensity": 29, "raman_active": false, "kinetic_energy": "O 85%", "motion": "stretches Cr–O"}, {"frequency_cm-1": 642, "symmetry": "Ag", "relative_intensity": null, "raman_active": true, "kinetic_energy": "O 99%", "motion": "stretches Cr–O"}, {"frequency_cm-1": 655, "symmetry": "Au", "relative_intensity": 73, "raman_active": false, "kinetic_energy": "O 75%, Cr 25%", "motion": "stretches Cr–O"}, {"frequency_cm-1": 692, "symmetry": "Ag", "relative_intensity": null, "raman_active": true, "kinetic_energy": "O 94%", "motion": "stretches Cr–O"}]}, "structure": {"cell": {"a": 5.065, "b": 5.984, "c": 6.46, "alpha": 63.52, "beta": 72.38, "gamma": 89.98}, "sites": [["Sr", "2i", 0.1762, 0.7194, 0.5519], ["Cr", "1a", 0, 0, 0], ["Cr", "2i", 0.4895, 0.2609, 0.9973], ["O", "2i", 0.1106, 0.6963, 0.1743], ["O", "2i", 0.1231, 0.121, 0.1923], ["O", "2i", 0.4017, 0.0902, 0.8114], ["O", "2i", 0.4806, 0.5845, 0.796]], "relaxed_in": "r²SCAN+U (U = 1 eV on Cr)", "starting_structure": "a guess, made by putting other elements into a known structure and scaling its cell"}, "ground_state": {"method": "r²SCAN+U", "program": "dft", "energy_above_hull_meV_per_atom": 85, "magnetic_order": "ferromagnetic", "kind_of_order_is_decided_in_this_method": false}, "notes_on_the_results": {"notes": ["The second strongest line, at 284 cm⁻¹, is 92% as strong as the strongest, so a small error could make them change places.", "The Born charges, as means over directions and each element's atoms, are 2.76 for Sr, 4.02 for Cr and −2.20 for O. A line's dipole needn't follow from the mean Born charges, since their principal values run from 2.08 to 3.84 for Sr, from 1.62 to 7.71 for Cr and from −3.65 to −0.94 for O.", "The remaining notes are on the crystal's structure and ground state.", "The crystal's relaxation began in space group C2/m with 13 atoms in the primitive cell, and didn't keep that symmetry.", "The magnetic order is undecided, since the lowest states are too close to rank with confidence.", "The gap depends on the order: in r²SCAN+U and on the same k-points, another state, with opposed spins and no net moment, has a gap that is 0.16 eV wider.", "In our tests on oxides of tetravalent or pentavalent Cr, so narrow a gap in r²SCAN with a U was typically a quarter of HSE06's. So it may be several times too narrow, though the only one that we could set against measurement was too wide."]}, "run_times": {"this_property": ["r²SCAN+U finite-difference Γ-point phonons with their ground state (13 atoms, 240 k-points, spin-polarised): 16 min on 16 vCPUs (Intel Xeon).", "r²SCAN+U single point with Berry-phase polarisation, 40 runs (13 atoms, 336 k-points, spin-polarised): 31 s to 1.9 min each on 16 vCPUs, summing to 40 min.", "HSE06 single point (13 atoms, 64 k-points, spin-polarised): 4.9 min on 16 vCPUs (Intel Xeon).", "HSE06 DFPT permittivity and Born charges with their ground state (13 atoms, 64 k-points, further k-points of its own for the field's response, spin-polarised): 10 min on 32 vCPUs (Intel Xeon).", "Together these used 22 vCPU-hours."]}}